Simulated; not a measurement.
{"material": "amorphous Si₅₆Mg₄₄ oxynitride with 48% N", "nominal_atomic_percent": {"Mg": 19.49, "N": 26.74, "O": 28.97, "Si": 24.8}, "how_its_cells_were_made": "The learned potential PET-MAD-S 1.6 cooled 6 melts of about 98 atoms (starting temperature 3700 to 4000 K) at 82 to 88 K/ps, with its pressure corrected to DFT's, to 45% of their starting temperature, and then to 300 K in a few ps. VASP, in r²SCAN+rVV10 without spin, then relaxed each glass's atoms and volume at 0 K. Springs kept the hot anions from pairing. So fast a quench leaves more disorder than a real glass has, and the composition may really crystallise or unmix.", "cells": 6, "density": {"method": "The volume that VASP's r²SCAN+rVV10 gave after the learned potential's quench.", "known_error": "It was 4% from the measured density (root mean square) in 45 oxide glasses and dense films.", "g_per_cm3": 2.89}, "thermal_conductivity": {"method": "Calculated by the harmonic theory of Allen and Feldman, in r²SCAN+rVV10 without spin, by our plane-wave PAW DFT code. That relaxed each cell's atoms again at its volume, to 0.003 eV/Å, and found its force constants by perturbation theory, at 500 eV and Γ. They were interpolated to 4×4×4 wavevectors, with the long-ranged forces of the Born charges. A mode's diffusivity sums its couplings to the others by the heat flux, and we gave that sum's delta function a Gaussian's standard deviation of 1.5 to 1.6 meV, which is four spacings of the lower half of the modes. The modes have Bose–Einstein statistics, and the structure is frozen at every temperature. Anharmonicity, the long free paths of sound waves, any electrons' heat and a film's interfaces are left out.", "known_error": "It usually reads low, and it failed its check on films. For about 55 bulk oxide glasses at room temperature, it gave a median 0.8 of the measured value, and 0.65 to 1.1 for eight in ten. About a quarter of those were measured as diffusivities, which we multiplied by our own heat capacities. For 19 oxide and nitride films the median was 0.8 too, but that range was 0.5 to 1.6, and it predicted the changes between one laboratory's films no better than assuming none. In–Zn and In–Ga–Zn oxides read 0.45 to 0.75, and no oxide of Hf or Zr could be checked. Other temperatures are nearly unchecked, and the cold values can be much lower still, as Si₃N₄'s was at 100 K.", "numerical_tests": "In tests on three to fourteen oxide cells each, other k-points, a higher cutoff or HSE06 moved the value at 300 K by under 2%. Twice the atoms moved Al₂O₃'s by 2%, and SiO₂'s by −1 ± 8%. VASP's force constants, with our own sum, agreed within 3% in two cells.", "cautions": ["Some of these results are doubtful; see the notes after them."], "at_300_k_w_per_m_k": 1.22, "its_standard_error_over_the_cells": 0.009, "by_cell_at_300_k_w_per_m_k": {"1": 1.22, "2": 1.2, "3": 1.22, "4": 1.26, "5": 1.23, "6": 1.21}, "thermal_diffusivity_at_300_k_mm2_per_s": 0.543, "by_temperature_w_per_m_k": {"100 K": 0.522, "150 K": 0.794, "200 K": 0.988, "250 K": 1.13, "300 K": 1.22, "400 K": 1.35, "500 K": 1.43, "600 K": 1.48}, "notes_on_the_results": {"cautions": ["In cells 1 and 2, halving or doubling the Gaussian changes the value at 100 K by 10 to 12%."]}}, "minimum_thermal_conductivity": {"method": "Cahill and Pohl's formula, for comparison, with the speeds of sound from Voigt's averages of VASP's r²SCAN+rVV10 elastic constants. For those a learned potential proposed how the ions follow a strain.", "known_error": "For about 75 oxides and nitrides, the value at 300 K was a median 1.0 times the measured one, and 0.7 to 1.6 for eight in ten. Such cells' Young's moduli average about a fifth under the measured ones, so the speeds are probably a tenth low.", "longitudinal_and_transverse_speeds_km_per_s": [8.13, 4.55], "at_300_k_w_per_m_k": 1.4, "at_high_temperature_w_per_m_k": 1.9}, "thermodynamics": {"method": "Our harmonic sums over the same r²SCAN+rVV10 modes of our DFT code, at constant volume.", "known_error": "They weren't checked against measurements. They leave out anharmonicity, expansion, the glass transition and the configurational entropy.", "heat_capacity_j_per_g_k": {"100 K": 0.238, "150 K": 0.412, "200 K": 0.56, "250 K": 0.682, "300 K": 0.78, "400 K": 0.921, "500 K": 1.01, "600 K": 1.07}, "vibrational_entropy_at_300_k_j_per_k_and_mole_of_atoms": 13.3, "zero_point_energy_mev_per_atom": 95.3}, "vibrations": {"method": "Our sums over the same harmonic r²SCAN+rVV10 modes and Allen–Feldman diffusivities of our DFT code, with the cells pooled. A participation ratio is 1 where all atoms share a mode's energy equally.", "known_error": "They weren't checked against measurements. In four cells of various glasses, VASP's wavenumbers agreed within about 5 cm⁻¹ (root mean square). So small a cell describes the lowest band poorly, and overstates a localised mode's participation ratio.", "columns": ["per cent of the modes", "their mean diffusivity in mm²/s", "per cent of the conductivity at 300 K", "their mean participation ratio at Γ", "per cent of the infrared intensity at Γ, by the Born charges of every cell"], "by_wavenumber_per_cm": {"0 to 100": [2.4, 1.366, 9.6, 0.27, 0.3], "100 to 200": [11.5, 0.766, 24.7, 0.4, 2.4], "200 to 300": [14.8, 0.64, 24.7, 0.42, 4.1], "300 to 400": [14.2, 0.558, 18.5, 0.47, 5.9], "400 to 500": [12.7, 0.433, 11.2, 0.47, 8.9], "500 to 600": [10.6, 0.306, 5.6, 0.39, 10.1], "600 to 700": [6.7, 0.208, 2.0, 0.28, 6.3], "700 to 800": [5.8, 0.155, 1.0, 0.2, 11.0], "800 to 900": [6.7, 0.174, 1.0, 0.18, 18.2], "900 to 1000": [7.3, 0.209, 1.0, 0.17, 18.6], "1000 to 1100": [4.9, 0.243, 0.6, 0.14, 9.8], "1100 to 1200": [2.0, 0.16, 0.1, 0.05, 3.6], "1200 to 1300": [0.3, 0.053, 0.0, 0.02, 0.6]}}, "dielectric_response": {"method": "Perturbation theory in r²SCAN+rVV10 by our DFT code, on a shifted 2×2×2 mesh, with the ions' part from the harmonic modes at Γ. One soft mode can dominate that part in a cell, so these are medians over every cell.", "known_error": "These weren't themselves checked against measurements. In 356 oxide cells both constants were a median 2% above those of a method in VASP, whose static constant erred by about 25% against measured oxides. That one was 1.6 to 1.8 times too high for five of nine films with much La or Zr, and only 0.4 to 0.6 of the four highest measured constants, those of Nb₂O₅, SrTa₂O₆, LaLuO₃ and a bismuth borate.", "electronic_dielectric_constant": 3.24, "static_dielectric_constant": 9.13, "mean_born_charges_e": {"Mg": 2.05, "N": -2.24, "O": -1.92, "Si": 3.04}}, "run_times": ["r²SCAN+rVV10 relaxation, perturbation theory with a field and Allen–Feldman sums in our DFT code, 6 runs (97 to 100 atoms): 372 to 476 s each on 16 vCPUs (AMD EPYC)."]}